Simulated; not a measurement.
{"formula": "HfZrO4", "space_group": "P-1", "property": "effective masses", "method": {"name": "r²SCAN without spin–orbit coupling or phonons, as the bare bands' conductivity masses, averaged over each edge's carriers at 300 K", "program": "The DFT code and BoltzTraP2 26.3.1", "known_error": "In our tests against HSE06 with spin–orbit coupling, r²SCAN's mean masses were 8% off for the electrons of 12 semiconductors and 13% off for the holes of nine, which were mostly too light."}, "notes": ["A carrier's mass is the harmonic mean over directions.", "The distance to the next band is the least at one k-point, among the states within 0.1 eV of the edge.", "Coordinates of k are in the reciprocal axes of the conventional cell.", "The remaining notes are on the crystal's structure and ground state.", "The gap in r²SCAN is typically 20 to 30% too narrow, by our tests."], "values": {"electron_mass_mₑ": 1.7, "electron_masses_by_direction_mₑ": {"at 16° from the normal to the bc plane": 1.1, "at 17° from the normal to the ac plane": 1.4, "at 15° from c": 6.3}, "electron_density_of_states_mass_mₑ": 2.3, "effective_density_of_conduction_states_at_300_K_per_cm3": 8.5e+19, "conduction_bottom_at": "zone-boundary point k = (0.5, 0, 0)", "distance_to_the_next_conduction_band_eV": 0.45, "hole_mass_mₑ": 2.5, "hole_masses_by_direction_mₑ": {"at 2° from b": 1.5, "at 3° from c": 2.2, "at 2° from the normal to the bc plane": 17}, "hole_density_of_states_mass_mₑ": 3.9, "effective_density_of_valence_states_at_300_K_per_cm3": 1.9e+20, "valence_top_at": "Γ", "distance_to_the_next_valence_band_eV": 0.14}, "structure": {"cell": {"a": 5.134, "b": 5.204, "c": 5.313, "alpha": 89.89, "beta": 80.57, "gamma": 89.85}, "sites": [["Hf", "2i", 0.223, 0.4588, 0.2084], ["Zr", "2i", 0.2246, 0.0427, 0.7095], ["O", "2i", 0.0505, 0.7553, 0.9783], ["O", "2i", 0.052, 0.7404, 0.4781], ["O", "2i", 0.429, 0.1673, 0.3436], ["O", "2i", 0.4319, 0.3343, 0.8448]], "relaxed_in": "r²SCAN", "starting_structure": "an ordered model of a disordered alloy, made by putting other elements into a structure from the Materials Project or the Crystallography Open Database and relaxing it with the learned potential PET-OMat"}, "ground_state": {"method": "r²SCAN", "program": "dft", "energy_above_hull_meV_per_atom": 0, "magnetic_order": "none"}, "run_times": {"this_property": ["r²SCAN single point with band energies, 5 runs (12 atoms, 72 k-points): from 9 s (bands at 320 k-points) to 11 s (bands at 267 k-points) on 16 vCPUs (AMD EPYC), summing to 50 s.", "BoltzTraP2, band interpolation and Boltzmann transport (12 atoms, 4 bands, 716 irreducible k-points): 12 s on 4 vCPUs (Intel Xeon).", "Together these used 14 vCPU-minutes."]}}